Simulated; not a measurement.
{"material": "amorphous Ge₁₂Sb₁₁Te₇₂Se₅", "nominal_atomic_percent": {"Ge": 12.0, "Sb": 11.0, "Se": 5.0, "Te": 72.0}, "how_its_cells_were_made": "A learned potential (a NEP) cooled 6 melts of about 100 atoms (starting temperature 1200 K) at 0.7 K/ps, under 0.3 GPa, and another, PET-MAD, annealed them. VASP, in r²SCAN+rVV10 without spin, then relaxed each glass's atoms and volume at 0 K. The melts were cooled under a load, which was chosen to bring six trial glasses near their measured densities. So fast a quench leaves more disorder than a real glass has, and the composition may really crystallise or unmix.", "cell": "Number 1 of 6. One cell's values scatter about the glass's.", "atoms_in_the_cell": {"Ge": 12, "Sb": 10, "Se": 5, "Te": 70}, "structure": {"method": "A learned potential's quench, last relaxed in r²SCAN+rVV10 by our DFT code.", "cubic_cell_side_angstrom": 15.037, "positions_angstrom": {"Ge": [[13.33, 5.46, 14.78], [14.76, 7.98, 13.3], [12.4, 7.61, 9.62], [3.35, 9.05, 13.44], [12.26, 12.36, 13.23], [0.26, 6.0, 1.35], [13.85, 2.05, 1.54], [8.45, 3.81, 6.87], [8.47, 11.02, 8.68], [14.38, 13.55, 0.82], [10.9, 10.23, 2.65], [8.2, 8.43, 10.64]], "Sb": [[4.97, 3.41, 8.24], [2.55, 14.16, 4.95], [14.73, 11.91, 10.13], [7.95, 14.51, 7.77], [1.21, 8.3, 6.86], [13.67, 0.47, 12.0], [6.4, 4.37, 3.33], [7.28, 3.44, 13.33], [7.67, 1.01, 1.59], [6.23, 12.9, 11.07]], "Se": [[7.53, 2.77, 8.83], [9.62, 7.02, 11.87], [9.18, 2.0, 5.48], [13.58, 6.0, 12.48], [8.64, 10.79, 11.09]], "Te": [[7.41, 10.48, 4.71], [2.3, 12.61, 7.35], [8.98, 9.69, 14.4], [3.3, 6.29, 6.83], [4.93, 12.76, 1.98], [5.6, 2.72, 0.67], [14.21, 10.99, 7.44], [11.67, 2.27, 8.43], [5.47, 8.58, 4.22], [5.48, 1.79, 4.91], [4.92, 1.57, 12.39], [12.37, 3.05, 14.63], [9.99, 12.56, 7.28], [14.9, 14.58, 4.18], [11.84, 14.27, 0.17], [3.52, 13.11, 13.93], [7.49, 6.58, 1.7], [3.93, 14.72, 10.45], [9.13, 4.8, 0.33], [8.34, 14.69, 10.58], [11.34, 6.84, 0.74], [8.59, 8.48, 8.04], [11.55, 9.76, 13.33], [1.79, 3.96, 7.12], [14.34, 9.11, 10.85], [4.53, 0.65, 7.78], [5.73, 8.03, 13.78], [3.43, 10.37, 6.06], [11.83, 9.58, 7.88], [8.93, 1.22, 14.06], [12.48, 7.23, 4.68], [2.37, 12.15, 2.95], [14.6, 9.98, 3.51], [0.28, 0.22, 9.72], [11.59, 4.73, 5.24], [0.64, 4.8, 9.57], [0.94, 0.82, 0.36], [2.62, 5.42, 0.11], [6.21, 14.04, 13.84], [5.72, 7.62, 10.9], [11.83, 2.51, 11.23], [3.9, 3.74, 10.84], [3.13, 11.15, 11.89], [0.86, 7.54, 3.86], [7.14, 5.73, 5.76], [10.51, 5.06, 7.98], [14.86, 12.09, 13.64], [4.41, 7.91, 1.56], [13.13, 14.76, 7.99], [12.08, 12.8, 10.54], [6.2, 12.26, 8.08], [0.96, 1.94, 12.87], [12.95, 9.39, 1.08], [4.77, 9.23, 8.38], [8.63, 4.91, 10.62], [9.97, 13.64, 3.91], [6.11, 12.98, 4.46], [14.15, 6.39, 7.87], [14.77, 4.0, 3.01], [11.88, 0.6, 2.78], [9.17, 3.13, 2.99], [3.39, 5.09, 3.15], [9.16, 11.65, 1.33], [2.86, 2.52, 4.13], [2.28, 9.54, 0.72], [12.08, 11.84, 4.3], [9.92, 8.22, 4.03], [2.12, 6.85, 12.57], [14.14, 1.46, 5.98], [2.23, 9.0, 9.63]]}}, "density": {"method": "The volume that VASP's r²SCAN+rVV10 gave after the learned potential's quench.", "known_error": "It was about 4% under the measured density in 32 chalcogenide glasses and films.", "g_per_cm3": 5.57}, "thermal_conductivity": {"method": "Calculated by the harmonic theory of Allen and Feldman, in r²SCAN+rVV10 without spin, by our plane-wave PAW DFT code. That relaxed the cell's atoms again at its volume, to 0.003 eV/Å, and found its force constants by perturbation theory, at 300 eV and Γ. They were interpolated to 4×4×4 wavevectors. The long-ranged forces of the Born charges are left out in this cell, where the filled and empty levels at that k-point, which may be a defect's, lie within 0.5 eV, and the levels there are smeared by 0.05 eV. A mode's diffusivity sums its couplings to the others by the heat flux, and we gave that sum's delta function a Gaussian's standard deviation of 0.28 meV, which is four spacings of the lower half of the modes. The modes have Bose–Einstein statistics, and the structure is frozen at every temperature. Anharmonicity, the long free paths of sound waves, any electrons' heat and a film's interfaces are left out.", "known_error": "It usually reads low, and it failed its check on changes. For about 35 chalcogenide glasses and films at room temperature, it gave a median of about 0.75 of the measured value, and 0.6 to 1.15 for eight in ten. Most bulk selenides read about 0.7, as did Ge₂Sb₂Te₅, the best-measured film, while one laboratory's films and two Te-rich glasses mostly read high. It followed the changes among bulk Ge–Ga–Se glasses, but among like tellurides it did worse than assuming none. Other temperatures are unchecked, and many such glasses soften or crystallise below 600 K.", "at_300_k_w_per_m_k": 0.13, "along_x_y_and_z_at_300_k_w_per_m_k": [0.111, 0.129, 0.149], "by_temperature_w_per_m_k": {"100 K": 0.123, "150 K": 0.127, "200 K": 0.129, "250 K": 0.129, "300 K": 0.13, "400 K": 0.13, "500 K": 0.13, "600 K": 0.13}}, "run_times": ["r²SCAN+rVV10 relaxation, perturbation theory and Allen–Feldman sums in our DFT code (97 atoms): 3,132 s on 16 vCPUs (AMD EPYC)."]}